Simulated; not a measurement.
{"formula": "V6Mo5Co", "space_group": "Immm", "property": "Bader charges", "method": {"name": "r²SCAN, with Bader's analysis of the density", "program": "our DFT code", "known_error": "In our tests on over 100 crystals, our DFT code's and VASP's mean charges of an element differed by 0.01 e in the median, and by about 0.3 e at most, in perchlorates, where our DFT code's match a calculation with all the electrons."}, "notes": ["A Bader charge is not an oxidation state: in a salt it's usually smaller, and in an alloy it also counts how the atoms share the space.", "Our own script averages the atoms' charges, and gives any maximum of the density on a bond between two like atoms of a non-metal or metalloid to those atoms.", "Electrons between the atoms, as in an electride, count as an atom's unless the density has a maximum there.", "The remaining notes are on the crystal's structure and ground state.", "r²SCAN puts the magnetic metals Cr, Fe and Co too low in energy beside many of their compounds, so one that has been made can seem unstable, most of all where that element is among its competing phases.", "r²SCAN can give a metal moments that are too large, or that the real one lacks, and can choose the wrong order."], "values": {"mean_charges_e": {"V": 0.7, "Mo": -0.65, "Co": -0.94}, "mean_basin_volumes_Å3": {"V": 10.6, "Mo": 17.6, "Co": 15.1}}, "structure": {"cell": {"a": 4.28, "b": 6.056, "c": 12.872}, "sites": [["V", "4g", 0, 0.2504, 0], ["V", "8l", 0, 0.2501, 0.3343], ["Mo", "2b", 0, 0.5, 0.5], ["Mo", "4i", 0, 0, 0.1674], ["Mo", "4j", 0.5, 0, 0.3379], ["Co", "2c", 0.5, 0.5, 0]], "relaxed_in": "r²SCAN", "starting_structure": "a guess, made by putting other elements into a known structure and scaling its cell"}, "ground_state": {"method": "r²SCAN", "program": "our DFT code", "energy_above_hull_meV_per_atom": 30, "magnetic_order": "ferromagnetic"}, "run_times": {"this_property": ["Our DFT code, r²SCAN single point with Bader charges (12 atoms, 576 k-points, spin-polarised): 58 s on 16 vCPUs (AMD EPYC)."]}}